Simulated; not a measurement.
{"material": "P6/mmm NbAu₂(10-10) on P6/mmm CoSn(0001)", "family": "joints between two conductors", "design": {"substrate": "CoSn", "film": "NbAu2", "fit": 1}, "method": "One abrupt interface between two stoichiometric slabs in vacuum, at 0 K, with the film strained to the substrate. Indices are on the axes of each space group's standard setting. Each crystal was relaxed beforehand in r²SCAN+rVV10 in VASP. The learned potential PET-MAD ranked its faces and endings, and with D3 chose the arrangement, and but for magnetic metals and some other magnets set the film's thinning and inner displacements and each slab's far face, which DFT holds as they are. r²SCAN+rVV10 in our DFT code (PAW, 480 eV, dipole correction) relaxed up to 6 Å on each side of the interface, and the same atoms of each slab alone, for up to three pairs of endings. The values are those of the pair with the highest work of separation less the cost of its two cuts, which is the potential's less what the bare slabs gain in DFT.", "check_against_measurements": {"summary": "The works were compared with published values for 30 pairs. The 6 pairs of solid elements, whose values rest on estimated surface energies, were 0.27 J/m² off (root mean square), but the 24 of a metal on a carbide, nitride or boride, mostly measured as liquid drops and then raised by 28% (the median by which the solid metals' calculated surface energies exceed their liquids' measured surface tensions), were 1.3 J/m² too high on average, and their differences hardly beat predicting none (1.15 against 1.26 J/m²). The work functions of 41 faces, nearly all of elements, were 0.31 eV off, and 0.11 eV too low on average. Works between other compounds, and the distance, are unchecked. About a fifth of the library was added after this comparison: most of its magnets, ordered alloys and semimetals, every crystal of over 24 atoms, and those with Pr, Nd or a noble gas.", "properties": {"work of separation": {"bar": "missed, with an error in a change of 1.18 J/m², against a bar of 0.45 and 1.44 for predicting no change", "least_change_taken_as_resolved": "1.45 J/m²"}, "contact potential": {"bar": "missed, with an error in a change of 0.41 eV, against a bar of 0.30 and 0.82 for predicting no change", "least_change_taken_as_resolved": "0.45 eV"}}}, "warnings": ["CoSn is taken to have no magnetic order, and so has no spin here, whether or not r²SCAN would give it a moment.", "Nothing tests how far the two crystals would react in time, or whether this interface could be grown. Other faces, endings or oxygen contents can give very different values."], "substrate": {"formula": "CoSn", "space_group": "P6/mmm", "lattice_lengths_A": [5.231, 5.231, 4.174], "face": "(0001)", "cells_in_the_ending": 1, "outer_planes_before_relaxing": "Co₃Sn, Sn₂ at 2.1 Å", "on_the_relaxed_bare_face": "each element's outermost atom lies at a depth of 0.0 Å for Sn and 0.3 Å for Co", "bare_work_function_eV": 4.74}, "film": {"formula": "NbAu2", "space_group": "P6/mmm", "lattice_lengths_A": [4.65, 4.65, 2.733], "face": "(10-10)", "cells_in_the_ending": 1, "outer_planes_before_relaxing": "Nb, Au at 1.3 Å, Au at 2.7 Å", "on_the_relaxed_bare_face": "each element's outermost atom lies at a depth of 0.0 Å for Nb and 1.0 Å for Au", "note": "The lattice lengths are the unstrained crystal's, and the bare levels the strained film's.", "bare_work_function_eV": 4.24}, "fit": "2 cells of NbAu₂(10-10) on 1 of CoSn(0001), with [1-21-3] along [11-20], in 23.7 Å² and 36 atoms; the film is strained by −2.6% and −4.3% in the plane and +3.2% along its normal", "values": {"work_of_separation_J_per_m2": 4.78, "shortest_distance_across_A": 2.3, "contact_potential_eV": -0.5}, "standard_errors": {}, "definitions": {"work_of_separation_J_per_m2": "The energy to part the interface into two relaxed slabs, with the film still strained.", "shortest_distance_across_A": "The shortest distance between an atom of the substrate and one of the film.", "contact_potential_eV": "The film's work function less the substrate's, on the bare faces that join."}, "search": ["the learned potential PET-MAD, with D3's dispersion, relaxed 72 placings of 9 pairs of endings, and has a work of separation of 4.94 J/m² for this one", "CoSn ends, before relaxing and in one cell of its face, in Co₃Sn, Sn₂ at 2.1 Å", "NbAu₂ ends, before relaxing and in one cell of its face, in Nb, Au at 1.3 Å, Au at 2.7 Å"], "other_endings": ["in the same DFT with NbAu₂ ending in Au, Nb at 1.3 Å, Au at 2.7 Å, which ranks 0.92 J/m² behind: contact potential +0.82 eV and work of separation 3.47 J/m², with a bare work function of 5.56 eV for NbAu₂ and Au–Co nearest across (its joined cell's furthest atom, of Co, moved 0.60 Å)", "in the same DFT with CoSn ending in Sn, Co₃Sn at 2.1 Å (the cut goes through a plane of Sn₂, and leaves it partly filled, with Sn) and NbAu₂ ending in Au, Nb at 1.3 Å, Au at 2.7 Å, which ranks 1.21 J/m² behind: contact potential +0.94 eV and work of separation 3.23 J/m², with a bare work function of 4.63 eV for CoSn, a bare work function of 5.56 eV for NbAu₂ and Au–Co nearest across (its joined cell's furthest atom, of Au, moved 1.96 Å; less sure, for a rearranged joined cell)"], "bonding": "shortest distance across 2.30 Å (Nb–Co, the film's atom first); contacts within 1.17 times their covalent radii and 0.7 Å of both atoms' shortest: Nb–Co 16.9 per nm² at 2.30–2.83 Å, Au–Sn 4.2 per nm² at 3.09 Å", "structure": {"cell_A": [[5.231, 0.0, 0.0], [-2.615, 4.53, 0.0], [0.0, 0.0, 38.4]], "symbols": "Sn Sn Co Co Co Sn Sn Sn Co Co Co Sn Sn Sn Co Co Co Sn Au Au Nb Au Au Nb Au Au Nb Au Au Nb Au Au Nb Au Au Nb", "substrate_atoms": 18, "positions_from_the_learned_potential_A": [[-0.0, 3.02, 7.47], [2.62, 1.51, 7.47], [-1.31, 2.27, 9.6], [2.61, 0.0, 9.6], [1.31, 2.26, 9.6], [2.61, 4.53, 9.57], [0.0, 3.02, 11.68], [2.62, 1.51, 11.68], [3.92, 2.27, 13.76], [2.61, 0.0, 13.76], [1.31, 2.26, 13.76], [2.61, 4.53, 13.77], [0.03, 3.01, 15.84], [2.59, 1.53, 15.85], [-1.3, 2.3, 17.89], [2.65, 0.02, 17.89], [1.39, 2.41, 18.15], [0.08, 0.14, 18.15], [3.72, 1.95, 30.93], [0.44, 0.8, 29.49], [-0.87, 3.06, 28.15], [0.45, 0.8, 26.76], [-0.21, 4.19, 25.38], [1.09, 1.93, 23.99], [3.7, 1.94, 22.67], [0.43, 0.78, 21.17], [-0.78, 3.03, 20.04], [-0.2, 4.21, 30.93], [1.75, 3.06, 29.49], [3.06, 0.8, 28.15], [1.75, 3.06, 26.76], [3.71, 1.93, 25.38], [2.4, 4.19, 23.99], [-0.2, 4.19, 22.67], [1.75, 3.06, 21.09], [2.98, 0.86, 20.02]], "relaxed_positions_A": [[-0.0, 3.02, 7.47], [2.62, 1.51, 7.47], [-1.31, 2.27, 9.6], [2.61, 0.0, 9.6], [1.31, 2.26, 9.6], [2.61, 4.53, 9.57], [0.0, 3.02, 11.68], [2.62, 1.51, 11.68], [3.93, 2.27, 13.76], [2.61, 0.01, 13.76], [1.31, 2.27, 13.76], [2.62, 4.54, 13.78], [0.05, 3.03, 15.85], [2.6, 1.56, 15.85], [-1.29, 2.32, 17.89], [2.64, 0.05, 17.88], [1.41, 2.45, 18.11], [0.1, 0.18, 18.18], [3.7, 1.9, 30.99], [0.42, 0.75, 29.54], [-0.89, 3.01, 28.21], [0.42, 0.75, 26.82], [-0.23, 4.14, 25.43], [1.07, 1.88, 24.04], [3.68, 1.88, 22.73], [0.4, 0.71, 21.21], [-0.84, 2.97, 20.04], [-0.23, 4.16, 30.99], [1.73, 3.01, 29.54], [3.03, 0.75, 28.21], [1.73, 3.01, 26.82], [3.69, 1.88, 25.43], [2.38, 4.14, 24.04], [-0.23, 4.13, 22.73], [1.72, 2.99, 21.15], [2.98, 0.77, 20.04]], "largest_force_eV_per_A": 0.034}, "run_times": ["structure search with the learned potential PET-MAD and D3 (36 atoms): 121 s on 16 vCPUs (AMD EPYC).", "r²SCAN+rVV10 relaxation of a slab in our DFT code, 7 runs (18 to 36 atoms): 21 to 129 s each on 16 vCPUs (AMD EPYC, Intel Xeon).", "r²SCAN+rVV10 single point of a slab in our DFT code, 7 runs (18 to 36 atoms): 22 to 111 s each on 16 vCPUs (AMD EPYC)."]}